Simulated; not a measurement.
{"defect": "In in place of Si", "place": "2.1 Å into the amorphous SiO₂ from interface 1, amorphous InGaZnO₄ under amorphous SiO₂", "stack": "amorphous SiO₂ on amorphous InGaZnO₄", "series": ["In on the Si site of amorphous SiO₂ in a stack of amorphous SiO₂ on amorphous InGaZnO₄, by its depth at interface 1, amorphous InGaZnO₄ under amorphous SiO₂"], "model": "The clean cell has 245 atoms and is 11.0 × 11.0 Å in the plane. It repeats 14 Å of amorphous InGaZnO₄ and 12 Å of amorphous SiO₂, with no vacuum. The periodic stack has 14 Å of amorphous InGaZnO₄ and 12 Å of amorphous SiO₂, with two abrupt interfaces and no hydrogen. Both glasses were melted and quenched together, with walls to keep their cations from mixing, on the learned potential NEP89, and then annealed on the learned potential PET-MAD, while a restraint kept the layers from polarising along the normal. This one was chosen from 8 that r²SCAN relaxed, by their energies, gaps, built-in fields and odd coordinations. r²SCAN aged it by keeping whichever of 644 local disturbances lowered it, and relaxed its atoms and its period at a fixed area. The disorder of so small a cell leaves a built-in field of about 0.6 V/nm in the amorphous SiO₂, in r²SCAN. It is one model of many possible local structures.", "method": "Plane-wave PAW DFT in our DFT code, with waves that fade out about a cutoff of 510 eV and end at 561, the one k-point (¼, ¼, ¼) and 0.01 eV of Gaussian smearing. The meta-GGA r²SCAN and the screened hybrid HSE06 each relaxed all the atoms, at a fixed lattice. The learned potential PET-MAD, which knows no charge, relaxed 48 starts near this site and proposed 15 forms. Rough neutral single points, and then the relaxed states' orbitals, suggested which charges could be stable with the Fermi level between about -0.5 and 4.2 eV on HSE06's scale below. No charge past ±4 was tried, nor past ±2 in a cell that differs from the clean one only by an O atom or an added H. r²SCAN relaxed the likeliest forms, and some that were built by rule, with the charge +3, +2, +1, 0 or −1. In each charge that it held, it also relaxed any new form among the lowest two that another learned potential found from those forms and 32 or more distortions. That search had two rounds, whose starts and forms are counted together, repeats included. The second had more and other distortions, and handed up to twice as many forms to r²SCAN. HSE06 relaxed the lowest of them and further starts, with the charge +1, 0 or −1. Each charge's lowest state was then solved again, in every functional, with a free spin and a search for lower electronic states. A charge counts only if it stays at the defect. Its periodic images are removed by this study's own solution of Komsa and Pasquarello's model, with a Gaussian charge and a fitted dipole between layers of calculated permittivity, lined up at the far atoms. As a check, HSE06 relaxed each state again in a cell of twice the area, without that search. A layer's band edges are calculated apart, in the same functional on a k-mesh, and lined up by the potential at its inner atoms. They are the bulk material's, and lack a thin layer's confinement, though a monolayer's are those of the lone sheet. A crystal's have r²SCAN's shift from spin–orbit coupling, which nothing else has, and a glass's lie in the tails of its bands. No energy has vibrations or temperature.", "known_errors": "Against 10 measured levels of dangling bonds at Si and SiC under SiO₂, HSE06 was 0.58 eV off on average (28% of the gap). That failed our check, as it did no better between like cases than predicting no change. On Si its +1/0 levels were on average 0.31 eV too low (28%), and its 0/−1 levels 0.13 eV too high (12%). On SiC those of a C adatom over a second-layer C, which may not be the measured centre, were 2.01 eV too high (62%). Against 46 measured levels of main-group defects in bulk crystals, placed in the middle of such stacks' channels, HSE06 gave a value for 43, and was 0.13 eV off on average (7% of the gap). That missed our marks, but beat predicting no change between like cases. Against 24 measured levels of transition metals placed likewise, HSE06 was 0.18 eV off on average (13% of the gap). That passed our check. Against 9 measured levels in insulators, which are less surely assigned, HSE06 gave a value for 7, and was 0.54 eV off on average (8% of the insulator's calculated gap), mostly too low. That missed our marks, but beat predicting no change between like cases. Against 36 measured valence offsets at insulators, HSE06 was 0.73 eV off on average (36% of their size), mostly too low. That missed our marks, but beat predicting no change between like cases. HSE06's isotropic hyperfine couplings were a median of 22% from 9 measured ones. That missed our marks, but beat predicting no change between like cases. This stack's HSE06 barrier for holes from amorphous InGaZnO₄ into amorphous SiO₂, as a mean over its interfaces, is 0.81 eV (51%) under one laboratory's measurement. A 4×4 k-mesh moved r²SCAN's formation energies of seven defects by up to 0.03 eV (about 1%) in a stack on Si that is 12 Å wide, and a Si vacancy's by 0.18 eV (about 5%) in one of 11 Å. The search for forms had one round unless the method says two, and it can miss a lower one, above all in a glass. After one round, a harder search put some charge over 0.1 eV lower in r²SCAN in 18 of 70 random defects, by 0.55 eV on average (19% of those formation energies) and up to 1.3. After two, a third round did so in 8 of 50 others, by 0.47 eV on average (23% of those formation energies) and up to 1.0. A state with fewer than two unpaired electrons had our DFT code's light search for lower electronic states, and its standard one lowered none of 180 such states. In 139 defects, VASP's r²SCAN levels on the same structures differed by 0.02 eV on average (0.8% of the first layer's HSE06 gap).", "notes": ["In HSE06 these atoms have left their sites in the clean stack, by up to 1.7 Å: in charge +1, In246, In30 and O127; in charge −1, O127. The energies and levels of such a charge include that rearrangement.", "In HSE06's charge +1 the stack has rebonded well beyond the defect, and an atom over 5 Å away has moved by over 1 Å. Its energy and levels include that rearrangement.", "In HSE06's charge +1 the stack's own anions have bonded to each other (O194–O200), which takes two holes. A level that makes such a bond may be the stack's own, and the search reaches it beside only some defects.", "In a cell of twice the area, charge +1 relaxed to other bonds, which is part of its change there.", "The defect may have further levels in its own layer's wider gap, since a charge whose orbital lies in the bands of amorphous InGaZnO₄ can't be kept on it here.", "In charge +1 it lies 0.5 Å into the amorphous SiO₂ from interface 1, amorphous InGaZnO₄ under amorphous SiO₂."], "conventions": "Edges, levels and orbitals count from each functional's own valence edge of amorphous InGaZnO₄, where that layer comes nearest to the defect. A formation energy has the Fermi level there, and exchanges atoms with tetragonal In and Si. A solid element has its r²SCAN structure, a dense k-mesh, and no spin unless it's Cr, Mn, Fe, Co or Ni. A hybrid's energy for a metal is a doubtful zero, as the program often warned there of an unstable state, and its search lowered Co and Ni by 0.1 to 0.3 eV an atom. Atoms keep their numbers in the clean stack. The near atoms' places count from the defect's centre, with z across the layers. Each is at its periodic image nearest that, so a bond may cross the cell's edge. An IAO charge is an atom's charge in our DFT code's intrinsic atomic orbitals. A distortion includes any shift of whole layers against each other, which so small a cell can exaggerate.", "the_site_in_the_clean_stack_in_HSE06": {"atoms": [{"atom": "Si149", "bonds_angstrom": ["O 1.569", "O 1.611", "O 1.634", "O 1.661"], "bond_angles_degrees": [99.0, 110.0, 110.4, 110.4, 110.7, 115.9], "iao_charge": 1.76}]}, "band_edges_eV": {"HSE06": {"amorphous InGaZnO₄": {"valence": 0.0, "conduction": 2.62}, "amorphous SiO₂": {"valence": -0.52, "conduction": 6.95}}, "HISS": {"amorphous InGaZnO₄": {"valence": 0.0, "conduction": 3.55}, "amorphous SiO₂": {"valence": -0.66, "conduction": 7.88}}, "TASK": {"amorphous InGaZnO₄": {"valence": 0.0, "conduction": 2.47}, "amorphous SiO₂": {"valence": -0.72, "conduction": 7.77}}, "r²SCAN": {"amorphous InGaZnO₄": {"valence": 0.0, "conduction": 1.51}, "amorphous SiO₂": {"valence": -0.54, "conduction": 5.82}}}, "lowest held charges as the Fermi level rises through the gap of amorphous InGaZnO₄": {"HSE06": ["+1", "−1"], "HISS": ["+1", "0", "−1"], "TASK": ["+1", "0", "−1"], "r²SCAN": ["+1", "−1"]}, "charge_transition_levels": [{"charges": "+1/0", "eV": {"HSE06": 1.42, "HISS": 1.69, "TASK": 0.11, "r²SCAN": 0.51}, "against amorphous InGaZnO₄": {"in the gap": ["HSE06", "HISS", "TASK", "r²SCAN"]}, "in_HSE06": {"both_charges_can_be_the_lowest": false, "mass_weighted_distortion_angstrom_root_u": 36.4, "note": "The two charges differ in their bonds, so the distortion and any relaxation energy include that rebonding, which may have a barrier.", "from the edges of amorphous InGaZnO₄, eV": {"over_valence": 1.42, "under_conduction": 1.21}, "from the edges of amorphous SiO₂, eV": {"over_valence": 1.94, "under_conduction": 5.53}, "eV in a cell of twice the area": 1.46}}, {"charges": "+1/−1", "eV": {"HSE06": 1.36, "HISS": 1.76, "TASK": 0.25, "r²SCAN": 0.5}, "against amorphous InGaZnO₄": {"in the gap": ["HSE06", "HISS", "TASK", "r²SCAN"]}, "in_HSE06": {"both_charges_can_be_the_lowest": true, "mass_weighted_distortion_angstrom_root_u": 31.4, "note": "The two charges differ in their bonds, so the distortion and any relaxation energy include that rebonding, which may have a barrier.", "from the edges of amorphous InGaZnO₄, eV": {"over_valence": 1.36, "under_conduction": 1.26}, "from the edges of amorphous SiO₂, eV": {"over_valence": 1.88, "under_conduction": 5.59}, "eV in a cell of twice the area": 1.39}}, {"charges": "0/−1", "eV": {"HSE06": 1.31, "HISS": 1.83, "TASK": 0.4, "r²SCAN": 0.5}, "against amorphous InGaZnO₄": {"in the gap": ["HSE06", "HISS", "TASK", "r²SCAN"]}, "in_HSE06": {"both_charges_can_be_the_lowest": false, "mass_weighted_distortion_angstrom_root_u": 19.5, "note": "The two charges differ in their bonds, so the distortion and any relaxation energy include that rebonding, which may have a barrier.", "from the edges of amorphous InGaZnO₄, eV": {"over_valence": 1.31, "under_conduction": 1.32}, "from the edges of amorphous SiO₂, eV": {"over_valence": 1.83, "under_conduction": 5.64}, "at the fixed atoms of charge 0": {"vertical_level_eV": 3.32, "relaxation_energy_eV": 2.01}, "at the fixed atoms of charge −1": {"vertical_level_eV": 0.09, "relaxation_energy_eV": 1.21}, "eV in a cell of twice the area": 1.32}}], "U = E(q+1) + E(q−1) − 2E(q), in eV, by q": {"0": {"HSE06": -0.11, "HISS": 0.14, "TASK": 0.29, "r²SCAN": -0.01}}, "charge_states": [{"charge": "+1", "formation_energy_eV": {"HSE06": 6.03, "HISS": 5.93, "r²SCAN": 6.61}, "in_HSE06": {"net_spin_moment_mu_B": 0, "atoms": [{"atom": "In246", "bonds_angstrom": {"O107": 1.943, "O105": 2.107, "O123": 2.116, "O194": 2.194, "O176": 2.27}, "iao_charge": 1.23}, {"atom": "In28", "bonds_angstrom": {"O131": 2.04, "O207": 2.124, "O212": 2.143, "O127": 2.146, "O196": 2.18}, "iao_charge": 1.28, "iao_charge_in_the_clean_stack": 1.3}, {"atom": "O136", "bonds_angstrom": {"Si157": 1.593, "In26": 2.099, "In22": 2.321}, "bond_angles_degrees": [102.3, 124.9, 130.7], "iao_charge": -0.88, "iao_charge_in_the_clean_stack": -0.87}, {"atom": "O223", "bonds_angstrom": {"Si147": 1.664, "Zn41": 1.949, "In30": 2.155}, "bond_angles_degrees": [98.7, 108.1, 131.4], "iao_charge": -0.99, "iao_charge_in_the_clean_stack": -1.01}, {"atom": "In30", "bonds_angstrom": {"O107": 1.939, "O127": 2.05, "O223": 2.155, "O202": 2.256, "O190": 2.387}, "iao_charge": 1.28, "iao_charge_in_the_clean_stack": 1.3}, {"atom": "O123", "bonds_angstrom": {"Ga14": 1.847, "In246": 2.116, "In25": 2.14}, "bond_angles_degrees": [115.2, 118.2, 123.3], "iao_charge": -0.84, "iao_charge_in_the_clean_stack": -0.85}, {"atom": "O176", "bonds_angstrom": {"Si147": 1.656, "Ga11": 2.015, "In246": 2.27}, "bond_angles_degrees": [116.2, 120.7, 123.1], "iao_charge": -0.86, "iao_charge_in_the_clean_stack": -0.86}, {"atom": "Zn56", "bonds_angstrom": {"O67": 1.906, "O105": 1.915, "O63": 1.94, "O130": 2.018}, "bond_angles_degrees": [87.8, 93.9, 100.8, 119.2, 119.4, 129.0], "iao_charge": 1.53, "iao_charge_in_the_clean_stack": 1.55}], "new_bonds_angstrom": {"In22–O136": 2.32, "In26–O234": 2.39, "In28–O127": 2.15, "In28–O212": 2.14, "In30–O190": 2.39, "In30–O223": 2.15, "O105–In246": 2.11, "O107–In246": 1.94, "O123–In246": 2.12, "O176–In246": 2.27, "O194–O200": 1.45, "O194–In246": 2.19}, "broken_bonds_angstrom": {"In28–O136": 3.16, "In28–O223": 3.37, "In30–O123": 3.96, "In30–O176": 3.14, "Zn56–O194": 3.11}, "largest_move_of_a_host_atom_angstrom": {"within 5 Å": 1.78, "beyond": 1.74}, "included_correction_for_periodic_images_eV": 0.13, "near_atoms_angstrom": {"O200": [-0.56, 1.11, 0.45], "O194": [-1.01, 0.89, -0.91], "O105": [1.59, -0.22, -0.98], "In246": [-0.24, -1.04, -1.63], "Si144": [-1.77, 0.9, 1.6], "O107": [-0.86, -2.54, -0.57], "O101": [-2.3, -0.61, 1.83], "Zn56": [1.75, 1.13, -2.33], "Si174": [2.83, -1.28, -0.85], "O244": [2.17, -2.7, -0.47], "Ga1": [-1.39, 2.35, -2.25], "O176": [-2.12, -0.55, -2.8], "O135": [-3.48, -0.87, -0.49], "O137": [-3.1, 1.66, 1.08], "O67": [0.48, 2.46, -2.84], "O123": [0.66, -1.9, -3.34], "Si147": [-3.62, -0.76, -2.11], "O190": [-2.95, -2.99, 0.96], "In30": [-2.46, -3.32, -1.35], "O63": [3.62, 1.61, -2.15], "O130": [2.15, 0.58, -4.23], "Ga14": [1.06, -0.8, -4.77], "Ga11": [-2.1, 0.13, -4.69], "O223": [-4.01, -2.33, -2.47], "In25": [0.51, -3.99, -3.82], "O202": [-1.52, -4.35, -3.13], "O207": [3.81, -4.22, -1.81], "In22": [-4.29, 2.46, -3.44], "Si157": [-2.2, 5.25, -2.66], "O127": [-3.25, -5.2, -1.51], "O136": [-3.15, 4.47, -3.67], "Zn41": [-4.49, -2.42, -4.36], "O212": [5.3, 3.57, -2.07], "O131": [-5.3, -4.75, 0.18], "In28": [-5.38, -5.34, -1.77], "O196": [5.22, -5.3, -3.91], "In26": [-4.13, 5.34, -5.32]}}, "change of HSE06's formation energy in a cell of twice the area, eV": -0.01, "higher_forms_without_the_electronic_search": {"r²SCAN": [{"eV_higher": 1.44, "net_spin_moment_mu_B": 0, "new_bonds_angstrom": {"In22–O136": 2.39, "In28–O127": 2.11, "O105–In246": 2.01, "O107–In246": 1.91, "O194–O200": 1.52, "O194–In246": 2.2, "O200–In246": 2.24}, "broken_bonds_angstrom": {"In28–O136": 3.25, "In30–O127": 2.57, "Zn56–O194": 2.94}}]}}, {"charge": "0", "formation_energy_eV": {"HSE06": 7.44, "HISS": 7.62, "r²SCAN": 7.12}, "in_HSE06": {"net_spin_moment_mu_B": 1, "atoms": [{"atom": "In246", "bonds_angstrom": {"O200": 1.943, "O194": 1.984, "O105": 2.032, "O107": 2.095}, "bond_angles_degrees": [83.8, 93.3, 101.3, 115.2, 124.8, 132.5], "iao_charge": 1.32}, {"atom": "O107", "bonds_angstrom": {"In246": 2.095, "In30": 2.1}, "bond_angles_degrees": [117.3], "iao_charge": -0.41, "iao_charge_in_the_clean_stack": -0.91}, {"atom": "In28", "bonds_angstrom": {"O131": 1.979, "O136": 2.137, "O196": 2.145, "O207": 2.153, "O212": 2.238}, "iao_charge": 1.3, "iao_charge_in_the_clean_stack": 1.3}, {"atom": "O223", "bonds_angstrom": {"Si147": 1.622, "Zn41": 1.889}, "bond_angles_degrees": [106.1], "iao_charge": -1.07, "iao_charge_in_the_clean_stack": -1.01}, {"atom": "In37", "bonds_angstrom": {"O70": 2.054, "O67": 2.054, "O128": 2.065, "O130": 2.228}, "bond_angles_degrees": [80.7, 100.3, 103.9, 113.9, 114.3, 132.0], "iao_charge": 1.22, "iao_charge_in_the_clean_stack": 1.23}, {"atom": "O188", "bonds_angstrom": {"Ga9": 1.862, "Zn52": 2.165, "In25": 2.172}, "bond_angles_degrees": [82.6, 88.1, 151.1], "iao_charge": -0.92, "iao_charge_in_the_clean_stack": -0.84}], "new_bonds_angstrom": {"In28–O212": 2.24, "In37–O130": 2.23, "Zn52–O188": 2.16, "O105–In246": 2.03, "O107–In246": 2.1, "O194–In246": 1.98, "O200–In246": 1.94}, "broken_bonds_angstrom": {"In28–O223": 3.0, "In37–O188": 2.67}, "largest_move_of_a_host_atom_angstrom": {"within 5 Å": 0.94, "beyond": 0.71}, "hirshfeld_spins": {"O107": 0.89}, "hyperfine_couplings_MHz": [{"atom": "O107", "isotope": "O-17", "isotropic": -44.0, "principal_values": [-322.5, 94.8, 95.7]}, {"atom": "In30", "isotope": "In-115", "isotropic": -160.9, "principal_values": [-169.4, -159.9, -153.3]}, {"atom": "In246", "isotope": "In-115", "isotropic": -124.3, "principal_values": [-133.2, -122.3, -117.4]}, {"atom": "O244", "isotope": "O-17", "isotropic": -18.1, "principal_values": [-29.5, -12.5, -12.4]}], "localised_orbitals": [{"eV": 2.76, "spin": "down", "filling": 0.0, "share_on_the_near_atoms": 0.97, "largest_shares": {"O107": 0.83}}], "included_correction_for_periodic_images_eV": 0.0, "near_atoms_angstrom": {"In246": [0.0, 0.0, 0.0], "O200": [-0.39, 0.17, 1.9], "O194": [-0.36, 1.18, -1.55], "O105": [1.87, -0.11, -0.8], "O107": [-0.38, -2.04, -0.32], "Si144": [-1.87, 0.68, 2.2], "Zn56": [1.48, 1.15, -2.38], "O137": [-2.43, 1.63, 1.01], "Si174": [2.86, -1.36, -0.91], "O244": [2.11, -2.76, -0.6], "In30": [-1.18, -2.59, -2.18], "O135": [-3.53, -1.02, -0.4], "O101": [-2.94, -0.53, 2.19], "Ga1": [-1.25, 2.48, -2.48], "O176": [-2.39, -0.93, -2.8], "O190": [-2.51, -2.86, 1.12], "O123": [0.52, -2.02, -3.37], "O67": [0.55, 2.63, -3.38], "Si147": [-3.87, -1.04, -2.01], "O130": [2.05, 0.51, -4.36], "Zn52": [0.85, 4.51, -2.9], "O223": [-4.52, -2.45, -2.47], "In25": [0.81, -3.93, -4.18], "In37": [1.48, 2.5, -5.2], "O207": [3.89, -4.24, -1.84], "O212": [5.3, 3.48, -2.14], "Zn41": [-4.5, -2.44, -4.36], "O128": [-0.15, 2.45, -6.46], "O131": [-4.85, -5.0, -0.1], "O136": [-3.41, 5.3, -3.01], "O188": [0.75, 5.05, -4.99], "O70": [3.26, 3.51, -5.29], "In28": [-5.26, -5.32, -2.01], "Ga9": [-0.18, -5.26, -6.45], "O196": [5.22, -5.32, -4.1]}}, "change of HSE06's formation energy in a cell of twice the area, eV": 0.03, "higher_forms_without_the_electronic_search": {"HSE06": [{"eV_higher": 0.42, "net_spin_moment_mu_B": 1, "new_bonds_angstrom": {"In28–O127": 2.05, "O105–In246": 2.04, "O107–In246": 1.94, "O194–In246": 2.22, "O200–In246": 1.95}, "broken_bonds_angstrom": {"In28–O136": 3.41, "In30–O127": 3.15}}], "r²SCAN": [{"eV_higher": 0.1, "net_spin_moment_mu_B": 1, "new_bonds_angstrom": {"In22–O136": 2.5, "In28–O127": 2.07, "O105–In246": 2.08, "O107–In246": 1.96, "O194–In246": 2.13, "O200–In246": 1.96}, "broken_bonds_angstrom": {"In28–O136": 3.37, "In30–O127": 3.03}}]}}, {"charge": "−1", "formation_energy_eV": {"HSE06": 8.75, "HISS": 9.45, "r²SCAN": 7.62}, "in_HSE06": {"net_spin_moment_mu_B": 0, "atoms": [{"atom": "In246", "bonds_angstrom": {"O107": 1.968, "O200": 1.97, "O105": 2.052, "O194": 2.058}, "bond_angles_degrees": [84.0, 105.4, 106.7, 113.5, 114.4, 125.1], "iao_charge": 1.28}, {"atom": "In22", "bonds_angstrom": {"O212": 2.053, "O66": 2.15, "O65": 2.155, "O241": 2.165, "O209": 2.32}, "iao_charge": 1.3, "iao_charge_in_the_clean_stack": 1.28}, {"atom": "O220", "bonds_angstrom": {"Zn50": 1.977, "In26": 2.023, "In32": 2.142}, "bond_angles_degrees": [97.8, 115.6, 145.1], "iao_charge": -0.97, "iao_charge_in_the_clean_stack": -0.93}, {"atom": "In28", "bonds_angstrom": {"O131": 2.028, "O127": 2.03, "O207": 2.122, "O196": 2.221, "O223": 2.286}, "iao_charge": 1.29, "iao_charge_in_the_clean_stack": 1.3}, {"atom": "O136", "bonds_angstrom": {"Si157": 1.619, "In26": 2.037}, "bond_angles_degrees": [122.0], "iao_charge": -0.9, "iao_charge_in_the_clean_stack": -0.87}, {"atom": "In30", "bonds_angstrom": {"O107": 1.944, "O202": 2.081, "O123": 2.11, "O176": 2.147}, "bond_angles_degrees": [86.6, 102.4, 105.0, 111.9, 113.9, 132.1], "iao_charge": 1.27, "iao_charge_in_the_clean_stack": 1.3}, {"atom": "O127", "bonds_angstrom": {"Si157": 1.59, "In28": 2.03}, "bond_angles_degrees": [128.5], "iao_charge": -0.91, "iao_charge_in_the_clean_stack": -0.91}], "new_bonds_angstrom": {"In28–O127": 2.03, "O105–In246": 2.05, "O107–In246": 1.97, "O194–In246": 2.06, "O200–In246": 1.97}, "broken_bonds_angstrom": {"In22–O220": 3.35, "In28–O136": 3.5, "In30–O127": 3.17}, "largest_move_of_a_host_atom_angstrom": {"within 5 Å": 0.77, "beyond": 1.45}, "included_correction_for_periodic_images_eV": 0.01, "near_atoms_angstrom": {"In246": [-0.1, -0.34, -0.2], "O200": [-0.41, 0.83, 1.36], "O105": [1.88, -0.1, -0.67], "O194": [-0.42, 0.82, -1.87], "O107": [-0.77, -2.18, -0.38], "Si144": [-1.84, 0.76, 2.05], "Zn56": [1.5, 1.08, -2.37], "O101": [-2.48, -0.74, 2.02], "Si174": [2.91, -1.31, -0.82], "O244": [2.21, -2.72, -0.44], "Ga1": [-1.23, 2.36, -2.42], "In30": [-1.1, -2.58, -2.25], "O137": [-2.97, 1.61, 1.26], "O135": [-3.58, -1.13, -0.44], "O176": [-2.5, -1.09, -2.9], "O241": [-2.93, 2.36, -1.33], "O123": [0.59, -2.17, -3.45], "O190": [-2.77, -3.14, 1.08], "O65": [-2.36, 1.74, -3.89], "O66": [-4.84, 0.09, -2.49], "O202": [-1.24, -4.38, -3.29], "In22": [-4.29, 2.11, -2.99], "O223": [-4.6, -2.58, -2.47], "O207": [3.9, -4.15, -1.81], "O127": [-3.05, -4.99, -1.58], "Si157": [-2.07, 5.33, -2.63], "O136": [-2.87, 4.46, -3.74], "O212": [5.38, 3.38, -2.08], "In28": [-5.05, -4.69, -1.72], "O131": [-5.25, -4.82, 0.29], "In32": [-2.26, 2.95, -6.26], "O209": [5.47, 1.33, -4.79], "O220": [-4.31, 3.52, -6.03], "Zn50": [4.82, 2.88, -5.99], "In26": [-3.99, 5.34, -5.2], "O196": [5.43, -5.25, -3.81]}}, "change of HSE06's formation energy in a cell of twice the area, eV": 0.04, "higher_forms_without_the_electronic_search": {"r²SCAN": [{"eV_higher": 0.04, "net_spin_moment_mu_B": 0, "new_bonds_angstrom": {"In28–O127": 2.06, "O105–In246": 2.07, "O107–In246": 1.98, "O194–In246": 2.06, "O200–In246": 1.98}, "broken_bonds_angstrom": {"In28–O136": 3.39, "In30–O127": 3.06}}, {"eV_higher": 0.14, "net_spin_moment_mu_B": 0, "new_bonds_angstrom": {"In22–O136": 2.35, "In26–O234": 2.45, "In28–O127": 2.16, "In28–O212": 2.25, "In30–O223": 2.19, "Zn53–O123": 2.15, "O105–In246": 2.1, "O107–In246": 1.97, "O194–In246": 2.03, "O200–In246": 2.02}, "broken_bonds_angstrom": {"In22–O220": 3.11, "In28–O136": 3.19, "In28–O223": 3.08, "In30–O123": 4.02, "In30–O176": 2.57}}, {"eV_higher": 0.47, "net_spin_moment_mu_B": 0, "new_bonds_angstrom": {"In28–O212": 2.3, "Zn52–O188": 2.23, "O105–In246": 2.07, "O107–In246": 1.95, "O194–In246": 2.04, "O200–In246": 1.98}, "broken_bonds_angstrom": {"In28–O223": 2.81, "In37–O188": 2.59}}]}}], "to_add_to_HSE06's_formation_energies_eV": {"with Si from amorphous SiO₂ that is in equilibrium with the element O": -8.58}, "charges_tried_and_not_held": {"r²SCAN": {"+3": "a hole lay in the stack's own filled states, wholly or in part", "+2": "a hole lay in the stack's own filled states, wholly or in part"}}, "agreement_of_the_functionals": {"formation_energies_of_one_sign": "3 of 3"}, "run_times": ["r²SCAN relaxation in our DFT code, 31 runs (245 atoms): 102 to 2,341 s each on 16 vCPUs (AMD EPYC, Intel Xeon, Intel Xeon Platinum 8375C).", "search of the defect's forms with the learned potential PET-MAD, 2 runs (245 atoms): 240 to 251 s each on 16 vCPUs (Intel Xeon).", "r²SCAN single point with a search for lower states in our DFT code, 3 runs (245 atoms): 126 to 339 s each on 16 vCPUs (AMD EPYC, Intel Xeon).", "r²SCAN rough single points on the proposed forms in our DFT code, 3 runs (245 atoms): 88 to 131 s each on 16 vCPUs (AMD EPYC).", "relaxations with a learned potential, and not DFT, 5 runs (245 atoms): 7 to 13 s each on one shared H100.", "r²SCAN relaxation in our DFT code, 5 runs (245 atoms): 15 to 25 s each on one H100.", "r²SCAN single point with a search for lower states in our DFT code, 2 runs (245 atoms): 12 to 13 s each on one H100.", "HSE06 relaxation in our DFT code (245 atoms): 22 s on one H200.", "HSE06 single point with a search for lower states in our DFT code (245 atoms): 39 s on one H200.", "HSE06 relaxation in our DFT code, 8 runs (245 to 490 atoms): 18 to 101 s each on one H100.", "HSE06 single point with a search for lower states in our DFT code, 5 runs (245 atoms): 36 to 113 s each on one H100.", "HISS single point with a search for lower states in our DFT code, 3 runs (245 atoms): 50 to 70 s each on one H100.", "HISS single point with a search for lower states in our DFT code (245 atoms): 61 s on one H200.", "TASK single point with a search for lower states in our DFT code, 3 runs (245 atoms): 12 to 15 s each on one H100.", "TASK single point with a search for lower states in our DFT code (245 atoms): 119 s on 16 vCPUs (AMD EPYC)."]}